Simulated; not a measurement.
{"formula": "K2CuTaSe4", "space_group": "Fddd", "property": "relaxed structure and formation energy", "method": {"name": "r²SCAN+rVV10", "program": "dft", "known_error": "On compounds with a large volume per atom in our tests, it missed measured formation enthalpies by 0.06 eV per atom and volumes by 1.7% on average. Its competing phases and elements may have used any of our builds. Put on one zero, their energies agreed within 0.13 meV per atom in nine of ten, but about one magnetic run in fifty ended in another state."}, "notes": ["A learned potential took the relaxation's first steps, and DFT finished it. No distortion of lower symmetry was looked for, except any that an order of spins or orbitals brings, so the crystal may be unstable against one.", "The values with spin–orbit coupling rest on a further run, with no atom moved. All the others leave it out.", "The hull is built from a list of measured and predicted phases of these elements, in the same method. Most of those were relaxed by a learned potential and then loosely by DFT, which in a few left the potential's cell as it was.", "In our tests the cohesive energies of 22 transition metals missed by 0.4 eV per atom on average, and a compound carries its elements' errors in proportion.", "The formation energy is relative to bcc K, fcc Cu, bcc Ta and trigonal Se.", "r²SCAN+rVV10 puts Cu's and Ag's filled d levels too high, so such a compound's gap is typically 0.6 to 1.1 eV too narrow, and can close."], "structure": {"origin_choice": 2, "cell": {"a": 5.704, "b": 13.408, "c": 23.821}, "sites": [["K", "16g", 0.125, 0.125, 0.445], ["Cu", "8a", 0.125, 0.125, 0.125], ["Ta", "8b", 0.125, 0.125, 0.625], ["Se", "32h", 0.1192, 0.271, 0.9328]], "relaxed_in": "r²SCAN+rVV10", "before_relaxation": {"source": "a measured one from the Crystallography Open Database", "space_group": "Fddd", "origin_choice": 2, "cell": {"a": 5.735, "b": 13.481, "c": 23.941}, "sites": [["K", "16g", 0.125, 0.125, 0.4454], ["Cu", "8a", 0.125, 0.125, 0.125], ["Ta", "8b", 0.125, 0.125, 0.625], ["Se", "32h", 0.1158, 0.2718, 0.9324]]}}, "values": {"formation_energy_eV_per_atom": -1.087, "energy_above_hull_meV_per_atom": 0, "cohesive_energy_eV_per_atom": 4.23, "band_gap_eV": 2.22, "gap_is_direct": false, "least_direct_gap_eV": 2.28, "density_g_per_cm3": 4.66, "volume_Å3_per_atom": 28.47, "magnetic_order": "none", "formation_energy_with_spin_orbit_eV_per_atom": -1.086, "band_gap_with_spin_orbit_eV": 2.19, "least_direct_gap_with_spin_orbit_eV": 2.26, "dimensions_of_bonding": 3, "is_polar": false, "nearest_neighbours_Å": {"Ta–Se": 2.4, "Cu–Se": 2.44, "K–Se": 3.44}, "neighbours": {"K": "8 Se at 3.44 to 3.62 Å", "Cu": "4 Se at 2.44 Å and 2 Ta at 2.85 Å [CuSe₄ tetrahedron]", "Ta": "4 Se at 2.40 Å and 2 Cu at 2.85 Å [TaSe₄ tetrahedron]", "Se": "1 Ta at 2.40 Å, 1 Cu at 2.44 Å (Ta–Se–Cu 72°) and 4 K at 3.44 to 3.62 Å"}, "lowest_mixture_of_other_formulas": [{"formula": "K3Cu3Ta2Se8", "space_group": "C2/c", "share_of_atoms": 0.667, "formation_energy_eV_per_atom": -0.961, "structure_is_from": "the Materials Project"}, {"formula": "K3TaSe4", "space_group": "Cmc2_1", "share_of_atoms": 0.333, "formation_energy_eV_per_atom": -1.31, "structure_is_from": "our own calculations"}], "energy_above_that_mixture_meV_per_atom": -9}, "measured": ["Measured at 293 K: a = 5.735 Å, b = 13.481 Å and c = 23.941 Å (European Journal of Solid State and Inorganic Chemistry 30, 101, 1993; COD 4030505). The relaxed volume is 1.6% smaller. In the measured cell, the relaxed fractional coordinates put every atom within 0.03 Å of its measured place.", "Measured: volume 28.92 Å³/atom (293 K, diffraction)."], "notes_on_the_results": {"notes": ["Through its 4 Se, Cu shares edges with 2 Ta. Through its 4 Se, Ta shares edges with 2 Cu. That count leaves out K.", "No other structure of this formula was found to lie lower.", "The relaxed crystal is itself among the listed phases, one from the Materials Project, and the Materials Project or the COD lists a sample in its space group.", "No moments survive from a start with parallel spins.", "The band gap is indirect, from a point near k = (0.47, 0, 0) to the zone-boundary point k = (0, 0, 1). The least direct gap lies at a point near k = (0.47, 0, 0). Here k is in the reciprocal axes of the conventional cell."]}, "run_times": {"relaxation_and_ground_state": ["r²SCAN+rVV10 single point, 2 runs (16 atoms, 20 k-points): 14 s and 33 s (spin-polarised) on 4 vCPUs (AMD EPYC).", "r²SCAN+rVV10 single point (16 atoms, 120 k-points): 22 s on 16 vCPUs (AMD EPYC).", "r²SCAN+rVV10 relaxation (16 atoms, 20 k-points, 6 steps): 14 s on 16 vCPUs (AMD EPYC).", "r²SCAN+rVV10 single point with band energies, 2 runs (16 atoms, 20 k-points): 9 s (bands at 24 k-points) and 21 s (bands at 64 k-points) on 16 vCPUs (AMD EPYC).", "r²SCAN+rVV10+SOC single point with band energies (16 atoms, 20 k-points, bands at 12 k-points): 25 s on 16 vCPUs (AMD EPYC).", "Together these used 27 vCPU-minutes."]}}